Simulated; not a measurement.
{"formula": "LaY9Si8", "space_group": "P2_1", "property": "magnetic ground state among collinear orders", "method": {"name": "r²SCAN", "program": "dft", "known_error": "On metals with no moment on V to Ni or in an f shell in our tests, it told rightly whether a magnet has a net moment or is an antiferromagnet in 4 of 7, gave moments to 7 of 18 that have no magnetic order, and made weak magnets' moments several times too large. Its competing phases and elements may have used any of our builds. Put on one zero, their energies agreed within 0.13 meV per atom in nine of ten, but about one magnetic run in fifty ended in another state."}, "notes": ["The moments are spins alone, and a site's is that within a sphere whose radius is about 0.4 of its atom's shortest bond.", "A label such as Y1 counts that element's sites, in the structure's order.", "The polarisation is averaged over about 0.1 eV."], "caution": "Some of these results are doubtful; see the notes after them.", "structure": {"cell": {"a": 7.743, "b": 7.511, "c": 14.729, "beta": 90.43}, "sites": [["La", "2a", 0.0713, 0.0076, 0.1565], ["Y", "2a", 0.0666, 0.0136, 0.8498], ["Y", "2a", 0.0698, 0.2944, 0.3726], ["Y", "2a", 0.0748, 0.2908, 0.6255], ["Y", "2a", 0.2393, 0.3367, 0.9997], ["Y", "2a", 0.2607, 0.6222, 0.4996], ["Y", "2a", 0.4295, 0.6658, 0.1276], ["Y", "2a", 0.4285, 0.6683, 0.8703], ["Y", "2a", 0.4352, 0.9472, 0.6495], ["Y", "2a", 0.4341, 0.9445, 0.3525], ["Si", "2a", 0.1272, 0.7206, 0.9982], ["Si", "2a", 0.1455, 0.9946, 0.5], ["Si", "2a", 0.2216, 0.6251, 0.2913], ["Si", "2a", 0.2308, 0.6176, 0.7047], ["Si", "2a", 0.2771, 0.3469, 0.21], ["Si", "2a", 0.2835, 0.3369, 0.7877], ["Si", "2a", 0.3595, 0.9626, 0.9991], ["Si", "2a", 0.3765, 0.2391, 0.4992]], "relaxed_in": "r²SCAN", "starting_structure": "a calculated one from the Materials Project"}, "values": {"magnetic_order": "ferromagnetic", "kind_of_order_is_decided_in_this_method": false, "net_moment_μB_per_formula_unit": 2.99, "magnetisation_T": 0.081, "site_moments_μB": {"La": 0.14, "Y1": 0.15, "Y2": 0.09, "Y3": 0.09, "Y4": 0.17, "Y5": 0.13, "Y6": 0.08, "Y7": 0.09, "Y8": 0.13, "Y9": 0.12}, "spin_polarisation_at_fermi_level_percent": 30, "list_of_orders": [{"order": "parallel spins", "energy_meV_per_magnetic_atom": 0}, {"order": "spins opposed in all of the Y4–Y4 pairs at 14.73 Å", "energy_meV_per_magnetic_atom": 1.4}, {"order": "no moments", "energy_meV_per_magnetic_atom": 7.3}]}, "ground_state": {"method": "r²SCAN", "program": "dft", "energy_above_hull_meV_per_atom": 11}, "notes_on_the_results": {"notes": ["By their coarse meshes of k-points, the list's energies can be several meV off.", "The magnetic order is undecided, since the lowest states are too close to rank with confidence. One of them has opposed spins and no net moment, and the values are for another. DFT often gives a metal weak moments that the real one lacks, so this one's may not be real.", "No state is clearly lower than this one, of those found from 12 collinear starts. The list's distances and energies, per La or Y atom, are from rougher runs with fewer k-points, on the structure relaxed from parallel spins. With the two compared states relaxed and with the full k-points, the best other state lies 1.7 meV per La or Y atom higher. One rougher run, whose opposed spins are slight within the atomic spheres, ended 1.7 meV per La or Y atom above parallel spins, and isn't counted among the other states."]}}